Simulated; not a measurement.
{"formula": "MgP2", "space_group": "Pna2_1", "property": "phonon spectrum", "method": {"name": "harmonic phonons by finite displacements in r²SCAN", "program": "The DFT code for the forces and phonopy 4.13 for the interpolation, with our own scripts for the force constants and sums", "known_error": "In our tests of r²SCAN on insulators without moments, the highest optical frequency at Γ, without any longitudinal shift, was typically 1.3% from the measured one (91 crystals) and the entropy at 298 K 1.2% (62), with nine in ten within about 6 and 4%, but one soft polar mode was 30% too low."}, "notes": ["The force constants are from frozen waves at 8 distinct wavevectors, on a superlattice that is at least 10 Å across.", "The LO–TO splitting is from Born charges and ε∞ found by perturbation theory with r²SCAN.", "The sums over the modes are given whether or not the crystal survives to each temperature, and leave out anharmonicity and thermal expansion.", "An instability between the calculated wavevectors could be missed, as could a weak one to a uniform strain.", "The Debye temperature is that of a Debye spectrum with the same mean frequency, and can lie far from the usual one, which rests on the sound waves.", "The dispersion's lines are in the reciprocal axes of the conventional cell, and run from Γ up to the wave that doubles the primitive cell. A point with * is interpolated, which is least sure for the lowest branches, and can make a real mode imaginary. At ζ = 0 the longitudinal modes have their shift for that direction.", "Wavevectors q are in the reciprocal axes of the conventional cell.", "The remaining notes are on the crystal's structure and ground state.", "The gap in r²SCAN is typically 20 to 30% too narrow, by our tests."], "structure": {"cell": {"a": 9.845, "b": 5.373, "c": 5.243}, "sites": [["Mg", "4a", 0.1481, 0.1017, 0], ["P", "4a", 0.0047, 0.7274, 0.1435], ["P", "4a", 0.122, 0.4465, 0.3429]], "relaxed_in": "r²SCAN", "starting_structure": "a calculated one from the Alexandria database"}, "values": {"has_imaginary_modes": false, "highest_frequency_cm-1": 471, "optical_frequencies_at_gamma_cm-1": [68, 81, 116, 128, 148, 154, 155, 158, 160, 173, 187, 252, 277, 285, 295, 301, 302, 303, 313, 322, 345, 345, 346, 358, 373, 414, 427, 438, 444, 461, 463, 465, 467], "frequencies_at_zone_boundary_cm-1": {"q = (1/2, 0, 0)": [53, 53, 54, 54, 110, 110, 129, 129, 146, 146, 155, 155, 172, 172, 274, 274, 290, 290, 308, 308, 311, 311, 330, 330, 357, 357, 367, 367, 422, 422, 442, 442, 463, 463, 466, 466], "q = (1/2, 1/2, 1/2)": [61, 61, 98, 98, 120, 120, 137, 137, 140, 140, 159, 159, 239, 239, 241, 241, 279, 279, 286, 286, 303, 303, 328, 328, 357, 357, 370, 370, 427, 427, 427, 427, 470, 470, 471, 471], "q = (1/2, 1/2, 0)": [86, 86, 88, 88, 103, 103, 151, 151, 153, 153, 174, 174, 193, 193, 244, 244, 292, 292, 297, 297, 308, 308, 340, 340, 348, 348, 357, 357, 423, 423, 436, 436, 464, 464, 466, 466], "q = (0, 1/2, 1/2)": [89, 89, 98, 98, 112, 112, 124, 124, 138, 138, 166, 166, 234, 234, 241, 241, 270, 270, 297, 297, 305, 305, 330, 330, 355, 355, 370, 370, 424, 424, 430, 430, 469, 469, 471, 471], "q = (1/2, 0, 1/2)": [91, 91, 91, 91, 115, 115, 115, 115, 165, 165, 165, 165, 219, 219, 219, 219, 289, 289, 289, 289, 324, 324, 324, 324, 360, 360, 360, 360, 424, 424, 424, 424, 469, 469, 469, 469], "q = (0, 1/2, 0)": [92, 92, 96, 96, 98, 98, 148, 148, 152, 152, 165, 165, 205, 205, 239, 239, 283, 283, 304, 304, 313, 313, 341, 341, 346, 346, 358, 358, 422, 422, 437, 437, 463, 463, 466, 466], "q = (0, 0, 1/2)": [95, 95, 96, 96, 110, 110, 114, 114, 157, 157, 174, 174, 193, 193, 246, 246, 276, 276, 294, 294, 324, 324, 325, 325, 353, 353, 366, 366, 421, 421, 426, 426, 469, 469, 470, 470]}, "dispersion_cm-1": {"(ζ, 0, 0)": {"ζ = 0": [0, 0, 0, 68, 82, 116, 128, 148, 154, 155, 158, 160, 173, 187, 252, 277, 285, 296, 301, 302, 313, 318, 322, 345, 345, 358, 370, 373, 414, 427, 439, 444, 461, 465, 465, 467], "ζ = 1/4*": [28, 29, 57, 66, 73, 120, 130, 145, 150, 153, 156, 157, 173, 173, 264, 276, 286, 294, 304, 304, 312, 316, 324, 338, 351, 361, 366, 371, 417, 425, 440, 444, 462, 464, 465, 466], "ζ = 1/2": [53, 53, 54, 54, 110, 110, 129, 129, 146, 146, 155, 155, 172, 172, 274, 274, 290, 290, 308, 308, 311, 311, 330, 330, 357, 357, 367, 367, 422, 422, 442, 442, 463, 463, 466, 466]}, "(0, ζ, 0)": {"ζ = 0": [0, 0, 0, 68, 81, 116, 128, 149, 154, 155, 158, 160, 173, 188, 252, 277, 295, 301, 302, 303, 311, 313, 322, 345, 345, 346, 372, 373, 414, 427, 438, 445, 461, 463, 466, 467], "ζ = 1/4*": [50, 58, 81, 91, 95, 116, 131, 140, 151, 155, 159, 163, 177, 204, 243, 266, 287, 297, 300, 305, 307, 321, 327, 342, 343, 349, 364, 367, 418, 425, 437, 442, 463, 463, 465, 467], "ζ = 1/2": [92, 92, 96, 96, 98, 98, 148, 148, 152, 152, 165, 165, 205, 205, 239, 239, 283, 283, 304, 304, 313, 313, 341, 341, 346, 346, 358, 358, 422, 422, 437, 437, 463, 463, 466, 466]}, "(0, 0, ζ)": {"ζ = 0": [0, 0, 0, 68, 81, 116, 128, 148, 154, 155, 158, 160, 173, 187, 252, 277, 285, 295, 302, 303, 313, 320, 322, 345, 345, 346, 358, 374, 415, 427, 438, 444, 461, 463, 465, 467], "ζ = 1/4*": [54, 61, 85, 94, 94, 122, 122, 126, 142, 152, 156, 165, 177, 216, 253, 255, 281, 282, 294, 312, 313, 321, 322, 340, 349, 353, 355, 372, 417, 426, 430, 435, 464, 467, 468, 469], "ζ = 1/2": [95, 95, 96, 96, 110, 110, 114, 114, 157, 157, 174, 174, 193, 193, 246, 246, 276, 276, 294, 294, 324, 324, 325, 325, 353, 353, 366, 366, 421, 421, 426, 426, 469, 469, 470, 470]}}, "density_of_states": {"bin_width_cm-1": 25, "percent_of_modes": [0, 1, 3, 7, 7, 7, 9, 2, 2, 4, 3, 7, 9, 6, 10, 0, 5, 6, 11]}, "mean_frequency_cm-1": 272, "mean_frequency_by_element_cm-1": {"Mg": 241, "P": 288}, "debye_temperature_of_the_mean_frequency_K": 522, "widest_gap_cm-1": 40, "branch_groups": [{"branches": 28, "range_cm-1": [0, 374], "kinetic_energy_percent": {"P": 59, "Mg": 41}}, {"branches": 4, "range_cm-1": [414, 445], "kinetic_energy_percent": {"P": 92}}, {"branches": 4, "range_cm-1": [461, 471], "kinetic_energy_percent": {"P": 99}}], "zero_point_energy_meV_per_atom": 50.6, "vibrational_free_energy_meV_per_atom": {"50 K": 50, "100 K": 48, "200 K": 37, "298 K": 16, "600 K": -86, "1000 K": -278}, "vibrational_entropy_J_per_K_mol_atoms": {"50 K": 1.7, "100 K": 6.3, "200 K": 16.0, "298 K": 23.8, "600 K": 39.8, "1000 K": 52.2}, "isochoric_heat_capacity_J_per_K_mol_atoms": {"50 K": 3.8, "100 K": 9.9, "200 K": 17.9, "298 K": 21.2, "600 K": 23.9, "1000 K": 24.6}, "isochoric_specific_heat_at_298_K_J_per_g_K": 0.737, "mean_on_site_force_constant_N_per_m": {"Mg": 96, "P": 187}, "rms_displacement_along_one_axis_at_298_K_Å": {"Mg": 0.11, "P": 0.102}, "rms_displacement_along_one_axis_at_0_K_Å": {"Mg": 0.06, "P": 0.053}, "rms_displacement_by_axis_at_298_K_Å": {"Mg": {"a": 0.108, "b": 0.109, "c": 0.112}, "P": {"a": 0.103, "b": 0.1, "c": 0.102}}}, "ground_state": {"method": "r²SCAN", "program": "dft", "energy_above_hull_meV_per_atom": 63, "magnetic_order": "none"}, "notes_on_the_results": {"notes": ["The optical frequencies at Γ are without the shift of the longitudinal modes, which takes none above the highest.", "The zone's boundary is listed only where a wave doubles the cell. The softest mode there has 78% of its kinetic energy on P and 22% on Mg, and moves the atoms mostly along c. P moves furthest."]}, "run_times": {"this_property": ["r²SCAN single point (12 atoms, 128 k-points): 26 s on 4 vCPUs (AMD EPYC).", "r²SCAN single point, 81 runs: from 8 s (12 atoms, 128 k-points) to 27 s (24 atoms, 64 k-points) on 16 vCPUs (AMD EPYC), summing to 23 min.", "r²SCAN DFPT permittivity and Born charges with their ground state (12 atoms, 75 k-points, further k-points of its own for the field's response): 24 s on 16 vCPUs (AMD EPYC).", "phonopy, phonon spectrum and thermal properties from given force constants (12 atoms): 2 s on 4 vCPUs (AMD EPYC).", "phonopy, phonon density of states from given force constants (12 atoms): 2 s on 4 vCPUs (AMD EPYC).", "phonopy, phonon dispersion from given force constants (12 atoms): 1 s on 4 vCPUs (AMD EPYC).", "Together these used 6.3 vCPU-hours."]}}